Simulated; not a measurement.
{"molecule": "Al(EtCp)Me2", "what": "The cross section and rate for the ionisation of (ethylcyclopentadienyl)dimethylaluminium by electrons, with its polarisability, in the gas", "formula": "C9H15Al", "ligands": {"EtCp": "ethylcyclopentadienyl", "Me": "methyl"}, "about": "Each species is calculated as one molecule in vacuum, in its lowest form found. Molecules are chosen to fill series, and some have never been made.", "series": ["The ions of M(EtCp)Me2, in the gas", "The ions of AlMe2X, in the gas", "The ions of Al(EtCp)Meₙ, in the gas"], "method": {"structure": "The lowest form found of the neutral, a singlet, from starts that the learned potential OrbMol-v2 proposed. It was relaxed in ωB97X-D3(BJ), in PySCF.", "cross_section": "The binary-encounter-Bethe (BEB) model of Kim and Rudd (Phys. Rev. A 50, 3954), a formula with no fitted constant, on the binding and kinetic energies of Hartree–Fock orbitals from PySCF 2.15.1. Those are in def2-TZVP. The level with the largest share (99%) of the orbital that ωB97X-D3(BJ)'s ion lacks is moved to ωB97M-V's vertical ionisation energy, as is any that lies above that, and the others keep Hartree–Fock's energies, which are often too deep. The rates depend strongly on those levels, so they're rougher than the peak. It's the total over all the ions that a collision gives, but leaves out excitation followed by autoionisation. Orbitals of like energies are listed together. Atoms beyond Ne have that basis uncontracted, and SBKJC core potentials, after Huo and Kim (Chem. Phys. Lett. 319, 576). Ionisation from those cores is left out.", "on_G₀W₀'s_levels": "The same sum, on ωB97X-D3(BJ)'s orbitals in that basis, with their binding energies from PySCF's G₀W₀ (density-fitted, by analytic continuation), and with no level moved. Each estimates a band of the photoelectron spectrum, without spin–orbit coupling, though beyond about 20 eV a real band often breaks up into satellites. Levels that DFT puts deeper than 40 eV only keep DFT's energies, and are marked so. A level's make-up is Löwdin's, in the free atoms' orbitals.", "dipole_and_polarisability": "ωB97M-V without its VV10 term, in PySCF, with all electrons in x2c-TZVPPall and diffuse functions. The polarisability is the electronic part alone, from the dipole in small static fields."}, "checks_against_measurements": ["On 13 measured peak cross sections of main-group molecules (etchants, CO2 and halides of Si, Ga, Ge and Sn), BEB on Hartree–Fock's levels is off by a mean of 1.54 Å² (20.6%), and it misses the limits that were set beforehand (20% in values, 50% in their differences, and 85% of those with the right sign). Its mean signed error is -9.8%, and its largest is 3.71 Å². Its differences between related molecules are 38% off, and 10 of the 11 that are clearly not zero have the right sign. On those 13, BEB on G₀W₀'s levels is off by 22.7%, and misses the limits too. On 7 more (alcohols, oxides of nitrogen and C2H2), which are too few to judge, the two are off by 12.5% and 20.6%, or 16.1% and 19.5% with a rough value for SiMe4.", "The rates, and the cross sections away from the peak, aren't checked.", "On 240 measured photoelectron bands up to 20 eV, of 50 small closed-shell molecules with no metal (matched in order), G₀W₀ is off by a mean of 0.24 eV (1.6%) and at most 1.0 eV, which passes the limit of 3% that was set beforehand. On 58 measured first bands of closed shells, many with heavy atoms, G₀W₀ is off by a mean of 0.15 eV (1.3%) and at most 0.5 eV, which passes the limit of 3% that was set beforehand. Radicals' aren't checked.", "On 16 measured polarisabilities (of hydrides, halides, three metallocenes and OsO4), ωB97M-V is off by a mean of 0.31 Å³ (3.6%), which passes the limit of 6% that was set beforehand, as do its trends. It had no case like this one, so this counts as unchecked."], "vertical_ionisation_energy_eV": {"ωB97M-V": 7.93, "PBE0-D3(BJ)": 7.66, "r²SCAN-D4": 7.53, "B2GP-PLYP-D3(BJ)": 7.91, "CCSD(T)": 8.01}, "Hartree–Fock_orbitals_[binding_eV,kinetic_eV,electrons]": [[8.2, 32.3, 2, "moved to the ionisation energy"], [9.3, 27.7, 2], [10.6, 26.3, 2], [11.8, 24.6, 2], [13.4, 33.4, 4], [13.9, 28.5, 4], [14.0, 25.5, 4], [14.3, 23.9, 2], [14.6, 35.0, 2], [15.1, 33.6, 4], [15.7, 26.7, 2], [16.2, 26.6, 2], [17.1, 23.3, 2], [18.7, 30.5, 2], [19.9, 32.2, 2], [20.5, 35.2, 2], [23.2, 35.9, 2], [24.3, 31.7, 4], [26.2, 40.3, 4], [28.8, 36.2, 2], [32.5, 36.7, 2], [305.4, 435.9, 18]], "BEB_cross_section_Å²": {"8 eV": 0.0146, "10 eV": 0.593, "12 eV": 1.57, "15 eV": 3.78, "20 eV": 9.18, "30 eV": 17.1, "50 eV": 23.5, "70 eV": 24.7, "100 eV": 23.9, "200 eV": 18.7, "500 eV": 10.8, "1000 eV": 6.52}, "its_peak": {"eV": 72, "Å²": 24.7}, "BEB_rate_coefficient_for_Maxwellian_electrons_m³_per_s": {"kT = 2 eV": {"value": 8.8e-16, "with_the_methods'_highest_and_lowest_ionisation_energies": [8.5e-16, 1e-15]}, "kT = 3 eV": {"value": 5.9e-15, "with_the_methods'_highest_and_lowest_ionisation_energies": [5.8e-15, 6.5e-15]}, "kT = 5 eV": {"value": 3.5e-14, "with_the_methods'_highest_and_lowest_ionisation_energies": [3.5e-14, 3.7e-14]}, "kT = 10 eV": {"value": 1.7e-13, "with_the_methods'_highest_and_lowest_ionisation_energies": [1.7e-13, 1.8e-13]}}, "on_G₀W₀'s_levels": {"G₀W₀_levels_[binding_eV,kinetic_eV,electrons,make-up]": [[8.1, 34.0, 2, "90% C 2p"], [9.2, 29.5, 2, "88% C 2p"], [10.0, 27.4, 2, "78% C 2p"], [11.0, 25.1, 2, "74% C 2p"], [12.4, 34.4, 4, "68% C 2p, 31% H 1s"], [12.9, 30.0, 2, "66% C 2p, 31% H 1s"], [13.2, 26.8, 6, "62% C 2p, 35% H 1s"], [13.4, 34.6, 2, "75% C 2p, 22% H 1s"], [13.5, 24.9, 2, "60% C 2p, 35% H 1s"], [13.8, 34.3, 4, "72% C 2p, 24% H 1s"], [14.5, 29.6, 2, "72% C 2p, 22% H 1s"], [14.9, 25.4, 2, "71% C 2p"], [15.5, 23.4, 2, "74% C 2p"], [16.9, 32.2, 2, "63% C 2p, 21% H 1s"], [17.8, 31.6, 2, "54% C 2p, 25% H 1s"], [18.2, 35.8, 2, "52% C 2p, 24% C 2s"], [20.6, 36.8, 2, "38% C 2s, 31% C 2p"], [21.3, 32.5, 4, "50% C 2s, 38% H 1s"], [22.6, 41.1, 4, "54% C 2s, 29% C 2p"], [24.8, 36.9, 2, "59% C 2s"], [27.4, 37.1, 2, "62% C 2s, 25% C 2p"], [279.4, 435.5, 18, "99% C 1s", "DFT's"]], "BEB_cross_section_Å²": {"10 eV": 0.544, "12 eV": 1.7, "15 eV": 4.75, "20 eV": 11.1, "30 eV": 19.9, "50 eV": 26.7, "70 eV": 27.7, "100 eV": 26.6, "200 eV": 20.6, "500 eV": 11.9, "1000 eV": 7.13}, "its_peak": {"eV": 69, "Å²": 27.7}, "BEB_rate_coefficient_for_Maxwellian_electrons_m³_per_s": {"kT = 2 eV": 9.7e-16, "kT = 3 eV": 6.9e-15, "kT = 5 eV": 4.1e-14, "kT = 10 eV": 2e-13}, "agreement": "Its first level, at 8.11 eV, is 2% above ωB97M-V's vertical ionisation energy. Its peak is 12% above that on Hartree–Fock's levels, and its rate at kT = 3 eV is 16% above theirs."}, "in_ωB97M-V": {"dipole_moment_D": 1.34, "mean_polarisability_Å³": 18.9}, "atoms_in_ωB97X-D3(BJ)_Å": "Al 0.000 0.000 0.000; C -0.726 -1.823 1.086; C 0.195 -1.189 1.981; C -0.125 -0.593 3.328; C -1.493 0.086 3.406; C 1.457 -1.193 1.351; C 1.333 -1.828 0.077; C -0.007 -2.264 -0.058; H -1.789 -1.986 1.268; H -0.070 -1.392 4.088; H 0.666 0.129 3.588; H -2.309 -0.624 3.200; H -1.569 0.911 2.679; H -1.667 0.505 4.410; H 2.358 -0.721 1.744; H 2.134 -1.978 -0.647; H -0.439 -2.743 -0.936; C -0.909 0.153 -1.741; H -1.093 1.203 -2.026; H -1.881 -0.369 -1.744; H -0.309 -0.306 -2.548; C 0.439 1.777 0.719; H 0.853 1.801 1.739; H 1.176 2.259 0.051; H -0.454 2.428 0.697", "run_times": ["ωB97X-D3(BJ) relaxations of a neutral species, with its vibrations, and its single points in four functionals and with spin–orbit coupling, and its ions at that structure, its Hartree–Fock orbitals and its dipole in small fields, in PySCF (25 atoms): 1,878 s on 8 vCPUs (Intel Xeon).", "ωB97X-D3(BJ) single points of a neutral and its cation, with the neutral's Hartree–Fock orbitals and G0W0 levels, in PySCF (25 atoms): 260 s on 8 vCPUs (AMD EPYC)."]}